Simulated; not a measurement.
{"formula": "TiMn2Pt3", "space_group": "Cmmm", "property": "orbital make-up of the electronic states", "method": {"name": "r²SCAN, with Löwdin's projections of the states", "program": "our DFT code", "known_error": "In our tests on 61 crystals, our DFT code and VASP agreed within 0.05 eV on a centre and 1 point on a share nine times in ten, but another choice of orbitals often changes a share by 10 to 60% of itself, and typically moves a centre by 0.1 eV, or by 0.3 for an early metal's d and 0.7 for a metal's p."}, "notes": ["Our DFT code projects the states on free atoms' orbitals, made orthogonal by Löwdin's method, and our own script averages over energy, so counts and shares are approximate.", "A shell's centre is the mean energy of the middle 80% of its filled states, over all its element's atoms, and its marks are the means around their 10% and 90% points. Its count includes its share of the bonds, so a formally empty shell has one too.", "Energies are from the Fermi level, and states are counted down to −12 eV, or −17 for Ti 3d. A shell may have gaps between its marks, so its centre is a mean and needn't be a level. Weight in a distant band can pull a mark far out, and the centre too.", "Densities of states are of both spins, and are converged to about 5%, except beside narrow peaks and in dips. Those at the Fermi level are averaged over about 0.1 eV, so beside a steep edge they take in its tail.", "The rest of the states lies in shells that aren't named, such as most elements' outer s, or in no orbital, as between the atoms. Most metals' empty p shells aren't projected on, so their neighbours' counts and shares take in part of that weight.", "These states are calculated without spin–orbit coupling, which would split Pt 5d.", "The remaining notes are on the crystal's structure and ground state.", "A non-collinear magnetic order, of which none was calculated, may be lower.", "r²SCAN can give a metal moments that are too large, or that the real one lacks, and can choose the wrong order.", "r²SCAN's large moments on Mn made several metals' volumes over 5% too large in our tests."], "structure": {"cell": {"a": 4.01, "b": 12.055, "c": 7.424}, "sites": [["Ti", "4i", 0, 0.3346, 0], ["Mn", "2a", 0, 0, 0], ["Mn", "2d", 0, 0, 0.5], ["Mn", "4j", 0, 0.3356, 0.5], ["Pt", "4l", 0, 0.5, 0.2498], ["Pt", "8n", 0, 0.166, 0.2496]], "relaxed_in": "r²SCAN", "starting_structure": "a calculated one from the Alexandria database"}, "values": {"filled_shells": {"Ti 3d": {"electrons_per_atom": 2.8, "centre_eV": -2.42, "lower_mark_eV": -5.6, "upper_mark_eV": -0.2}, "Mn 3d": {"electrons_per_atom": 5.5, "centre_eV": -3.37, "lower_mark_eV": -5.5, "upper_mark_eV": -1.6}, "Pt 5d": {"electrons_per_atom": 9.0, "centre_eV": -3.99, "lower_mark_eV": -5.9, "upper_mark_eV": -1.9}}, "states_at_the_fermi_level_per_eV_per_atom": 0.47, "mean_states_per_eV_per_atom_in_ranges_from_the_fermi_level": {"−1.5 to 0 eV": 0.51, "−0.3 to 0 eV": 0.49, "0 to 0.3 eV": 0.4, "0 to 1.5 eV": 0.81}, "shares_at_the_fermi_level_percent": {"Ti 3d": 40, "Pt 5d": 22, "Mn 3d": 19, "the rest": 19}, "states_at_the_fermi_level_per_eV_per_atom_of_its_element": {"Ti 3d": 1.12, "Mn 3d": 0.26, "Pt 5d": 0.21}}, "ground_state": {"method": "r²SCAN", "program": "our DFT code", "energy_above_hull_meV_per_atom": 20, "magnetic_order": "ferrimagnetic"}, "notes_on_the_results": {"notes": ["Within 1.5 eV of the Fermi level the density of states, per eV and atom and averaged over about 0.1 eV, is highest (1.39) at +1.30 eV. Within 1.5 eV of the Fermi level it is lowest (0.39) at +0.20 eV."]}, "run_times": {"this_property": ["Our DFT code, r²SCAN single point with density of states (12 atoms, 405 k-points, 2,601-point k-mesh for the density of states, spin-polarised): 3.0 min on 16 vCPUs (Intel Xeon)."]}}